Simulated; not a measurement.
{"formula": "NiGa2SnO6", "space_group": "R3", "property": "Mössbauer parameters", "of": {"nucleus": "119Sn"}, "method": {"name": "r²SCAN", "program": "dft", "known_error": "In our tests its isomer shifts missed 27 measured ones by 0.12 mm/s on average, and its splittings were typically a quarter off, and too large for tin(II)."}, "notes": ["Those differ slightly, which adds to the error of any difference between the runs, and can by itself fail a check.", "The parameters are for atoms at rest. Velocities are for the γ ray of 23.87 keV. They are calculated without the U, on the structure and in the magnetic order that r²SCAN+U gave. The splitting has the sign of eQVzz, for the excited level's tabulated quadrupole moment Q of −132 mb (Stone, IAEA, INDC(NDS)-0833, 2021).", "The hyperfine field rests on the calculated magnetic order, leaves out its orbital and dipolar parts, and isn't given as a value. At Sb in Pd₂MnSb it was 15% too large (Phys. Rev. C 13, OSTI 7362589).", "The isomer shift is against CaSnO₃ or SnO₂, from the density at the nucleus by a straight line that is fitted to the measured shifts of 27 sites. How well it ranks similar crystals hasn't been tested.", "Spin–orbit coupling is left out, which can move the gradients at and beside Sn. In our tests it moved some heavy elements' by next to nothing, and Bi's in Bi₂Se₃ by over half.", "The gradients are those of the magnetic state, whose order, uneven filling of the orbitals or slight distortion can give a site a gradient or an asymmetry that the structure's symmetry forbids.", "The remaining notes are on the crystal's structure and ground state.", "In our tests on oxides of divalent Mn or Ni, the gap in r²SCAN with a U was mostly too narrow, by up to 1.8 eV.", "r²SCAN+U can choose the wrong magnetic order, or give one to a crystal that really has none."], "values": {"sites": {"Sn": {"isomer_shift_mm_per_s": 0.25, "quadrupole_splitting_mm_per_s": -0.32, "Vzz_1e21_V_per_m2": 3.88, "asymmetry": 0, "Vzz_axis": "along c", "contact_hyperfine_field_T": null}}}, "structure": {"cell": {"a": 5.116, "c": 13.731}, "sites": [["Ni", "3a", 0, 0, 0], ["Ga", "3a", 0, 0, 0.2107], ["Ga", "3a", 0, 0, 0.7065], ["Sn", "3a", 0, 0, 0.4978], ["O", "9b", 0.0384, 0.3548, 0.7702], ["O", "9b", 0.0421, 0.6845, 0.2697]], "relaxed_in": "r²SCAN+U (U = 2.4 eV on Ni)", "starting_structure": "a calculated one from the Alexandria database"}, "ground_state": {"method": "r²SCAN+U", "program": "dft", "energy_above_hull_meV_per_atom": 76, "magnetic_order": "antiferromagnetic"}, "notes_on_the_results": {"notes": ["At Sn the calculation gives a contact hyperfine field of size 3.0 T.", "By Löwdin's projections, Sn's valence shell holds 0.81 s and 1.43 p electrons, of which the p orbital along the axis of Vzz holds 0.47 electrons, and the two across it 0.48 each on average. These counts move charge from anions to cations, so they compare only between sites with like neighbours, and to about 0.03 electron. In our tests an imbalance of under 0.2 electron followed the gradient poorly. In a few test crystals an s electron was worth about +3.6 mm/s of shift, and a p electron −0.4."]}, "run_times": {"this_property": ["r²SCAN single point (20 atoms, 49 k-points, spin-polarised): 17 s on 4 vCPUs (AMD EPYC).", "r²SCAN single point (20 atoms, 242 k-points, spin-polarised): 21 s on 16 vCPUs (AMD EPYC).", "r²SCAN single point with electric field gradients (20 atoms, 242 k-points, spin-polarised): 28 s on 16 vCPUs (AMD EPYC).", "r²SCAN single point (20 atoms, 242 k-points, spin-polarised): 28 s on 16 vCPUs (AMD EPYC).", "Together these used 22 vCPU-minutes."]}}